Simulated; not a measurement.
{"formula": "CuCoPtS4", "space_group": "Imma", "property": "refractive index and optical absorption", "method": {"name": "r²SCAN by independent particles, moved to HSE06's gap, without excitons, local fields, phonons or spin–orbit coupling", "program": "dft", "known_error": "In our tests on 54 crystals with direct gaps over 1.2 eV, it missed the refractive index measured below the gap by 3% on average, while Abbe numbers were about a quarter too high, and absorption near the edge was often only half the measured."}, "notes": ["If p, d or f levels of Pt form a band edge, spin–orbit coupling mixes them, which can brighten a weak or forbidden transition, though not one that parity forbids.", "The onsets share the error of HSE06's gap. In our tests on eight compounds of Cr, Fe, Co or Ni without moments, HSE06's gap was always wider than the measured one, by 0.5 to 2.3 eV, about as much as it lay above plain r²SCAN's.", "Coordinates of k are in the reciprocal axes of the conventional cell.", "The remaining notes are on the crystal's structure and ground state.", "r²SCAN puts Cu's and Ag's filled d levels too high, so such a compound's gap is typically 0.6 to 1.1 eV too narrow, and can close."], "caution": "Some of these results are doubtful; see the notes after them.", "values": {"refractive_index_at_long_wavelengths": 3.55, "electronic_permittivity": 12.6, "refractive_index_at_589_nm": 4.86, "refractive_index_at_589_nm_by_polarisation": {"along a": 4.78, "along b": 4.84, "along c": 4.97}, "birefringence_at_long_wavelengths": 0.029, "birefringence_at_589_nm": 0.192, "abbe_number": null, "onset_of_direct_absorption_at_1_per_μm_eV": 1.88, "onset_above_band_gap_eV": 0.76, "onset_of_direct_absorption_at_10_per_μm_eV": 2.04, "direct_absorption_at_589_nm_per_μm": 15, "efficiency_of_an_ideal_solar_cell_0.5_μm_thick_by_direct_absorption_percent": 13.2}, "structure": {"cell": {"a": 6.775, "b": 6.952, "c": 9.717}, "sites": [["Cu", "4e", 0, 0.25, 0.6305], ["Co", "4c", 0.25, 0.25, 0.25], ["Pt", "4a", 0, 0, 0], ["S", "8h", 0, 0.0297, 0.2445], ["S", "8i", 0.2369, 0.25, 0.0171]], "relaxed_in": "r²SCAN", "starting_structure": "a calculated one from the Alexandria database"}, "ground_state": {"method": "r²SCAN", "program": "dft", "energy_above_hull_meV_per_atom": 0, "magnetic_order": "none"}, "notes_on_the_results": {"notes": ["Every transition is moved up by 0.81 eV, which makes the least direct gap 1.83 eV, as in HSE06. The band gap in HSE06 is 1.12 eV, and without phonons nothing is absorbed between the two.", "The transition across r²SCAN's least direct gap, at a point near k = (0, 0, 0.81), is weak: its Kane energy 2|p|²/m is 0.12 eV, as a mean over polarisations (0.36 along a, 0.00 along b and 0.00 along c). The first transition at that point whose mean Kane energy is 1 eV or more lies 1.89 eV higher.", "The polarisations' onsets lie close together: their spread, from where one reaches 1 per μm to where all do, is 0.06 eV.", "Up to 9 eV, the mean ε₂, smoothed, has peaks of 19 at 3.0 eV and 7.0 at 6.5 eV.", "Light of 589 nm lies above the direct gap, so the index there is the real part of a complex one, which we haven't tested and which can change fast with the wavelength. The mean index rises by 0.1713 from 656 to 486 nm, for an Abbe number of 22.5, which doesn't count, since the crystal absorbs at or near those wavelengths.", "Sunlight (AM1.5G) offers 43.9 mA/cm² above the band gap of 1.12 eV, of which a film 500 nm thick on a mirror, with no reflection at its front, absorbs 17.8 by direct transitions. With only the radiative loss of a perfect absorber with that gap, a film's efficiency would be 13.2%. With so indirect a gap a real film also absorbs with a phonon's help, as silicon does, and could be far more efficient.", "If this gap lies between the filled and the empty d levels of Co, HSE06 may overstate it, since in pyrite it sets such levels over 1 eV farther apart than GW does (Zhang and Jiang, 2021, Front. Chem. 9, 747972). The onsets would then be too high, and the index too low."]}, "run_times": {"this_property": ["HSE06 single point with band energies (14 atoms, 4×4×4 k-mesh, bands at 3 k-points): 38 s on 16 vCPUs (AMD EPYC).", "HSE06 single point (14 atoms, 4×4×4 k-mesh): 60 s on 16 vCPUs (AMD EPYC).", "r²SCAN single point with independent-particle optics, 2 runs (14 atoms, 144 k-points): 27 s (1 k-point for the optics, 40 empty bands) and 6.4 min (67 empty bands) on 4 vCPUs (AMD EPYC).", "Together these used 54 vCPU-minutes."]}}